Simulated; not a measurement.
{"formula": "CaPtO3", "space_group": "Cmcm", "property": "lattice thermal conductivity", "of": {"temperature_K": 600}, "method": {"name": "the phonons' Boltzmann equation with three-phonon, four-phonon and isotope scattering, and wave-like tunnelling between branches, on forces from r²SCAN", "program": "The DFT code, phono3py 4.13 and FourPhonon 1.3, with our own scripts for the force constants", "known_error": "In our test of r²SCAN near 300 K on 44 crystals that are bonded in three dimensions, it lay typically 13% above single crystals' measured values and 50% above polycrystals', and one in ten was off by a factor of 2."}, "notes": ["The crystal is taken as perfectly ordered, and any mixing of its elements on one kind of site, as in a solid solution, would usually lower the conductivity, and greatly if their masses differ widely.", "The conductivity is a mean over directions, for the perfect lattice as it is at 0 K, whether or not that survives to this temperature.", "The force constants were fitted to the forces in 128 randomly displaced supercells, with Born charges found by perturbation theory with r²SCAN.", "The strongest bonds set the cubic forces' share, which says little of a loosely held atom.", "The carriers' medians are weighted by the heat that each mode carries, and that of the free path needn't be the product of the other two. These medians follow whichever modes still carry the heat, so more scattering can raise them.", "The carriers' speed along a direction is only its part that way, and the figures that name no direction are of the mean.", "Branches are counted from the lowest at each wavevector.", "The phonons' mesh has 1,050 wavevectors, and a listed mode's share of the heat is that of all its equivalent wavevectors together. The modes nearest Γ also stand for the longer waves that the mesh misses, so their shares, and those of the lowest frequencies, depend on the mesh.", "Tunnelling between branches is in the conductivity, and is left out of the shares of the heat and of the medians.", "The grains' walls are taken to scatter every phonon. The values by axis within one grain have the bulk crystal's tunnelling.", "An element's sites are numbered in the order in which the structure lists them.", "Wavevectors q are in the reciprocal axes of the conventional cell.", "The values leave out spin–orbit coupling.", "The remaining notes are on the crystal's structure and ground state.", "The measured crystal that matches it was made under high pressure, and may be only metastable at normal pressure.", "In our tests on compounds of Rh, Ir, Pd, Pt or Au with oxygen or a halogen, the gap in r²SCAN was typically 30 to 50% narrower than HSE06's, which may itself be too wide."], "structure": {"cell": {"a": 3.142, "b": 9.892, "c": 7.35}, "sites": [["Ca", "4c", 0, 0.2496, 0.25], ["Pt", "4a", 0, 0, 0], ["O", "4c", 0, 0.9168, 0.25], ["O", "8f", 0, 0.372, 0.5473]], "relaxed_in": "r²SCAN", "starting_structure": "a measured one from the Crystallography Open Database"}, "values": {"conductivity_W_per_m_K": 12, "conductivity_by_axis_W_per_m_K": {"a": 21, "b": 5.5, "c": 10}, "isotopically_pure_conductivity_W_per_m_K": 12, "conductivity_in_100_nm_grains_W_per_m_K": 9.2, "conductivity_by_axis_within_one_100_nm_grain_W_per_m_K": {"a": 17, "b": 3.4, "c": 7.4}, "frequency_below_which_heat_is_carried_in_100_nm_grains_cm-1": {"50%": 130, "90%": 374}, "percent_of_heat_by_the_lowest_three_branches_in_100_nm_grains": 52, "lattice_thermal_diffusivity_mm2_per_s": 3.7, "isochoric_heat_capacity_MJ_per_m3_K": 3.36, "heat_carriers": {"median_free_path_nm": 20, "median_speed_km_per_s": 3.1, "median_lifetime_ps": 5.9, "percent_of_heat_capacity_that_carries_half_the_heat": 2.9}, "heat_carriers_along_the_best_direction": {"median_speed_km_per_s": 2.7, "median_lifetime_ps": 5.5, "percent_of_heat_capacity_that_carries_half_the_heat": 3.0}, "heat_carriers_along_the_worst_direction": {"median_speed_km_per_s": 2.2, "median_lifetime_ps": 13, "percent_of_heat_capacity_that_carries_half_the_heat": 0.29}, "frequency_below_which_heat_is_carried_cm-1": {"50%": 108, "90%": 292}, "percent_of_heat_by_frequency_cm-1": {"0 to 100": 46, "100 to 200": 38, "200 to 300": 7, "300 to 400": 3, "400 to 500": 2, "500 to 600": 4, "over 600": 1}, "percent_of_heat_by_branch": {"1": 18, "2": 22, "3": 21, "4": 8, "5": 7, "6": 3, "7 to 30": 21}, "modes_that_carry_the_most_heat": [{"branch": 3, "at": "q = (0, 1/5, 0)", "equivalent_wavevectors": 2, "frequency_cm-1": 36, "speed_km_per_s": 5.2, "lifetime_ps": 75, "percent_of_heat": 2.2}, {"branch": 3, "at": "q = (1/15, 0, 0)", "equivalent_wavevectors": 2, "frequency_cm-1": 47, "speed_km_per_s": 6.6, "lifetime_ps": 40, "percent_of_heat": 2.1}, {"branch": 3, "at": "q = (0, 0, 1/7)", "equivalent_wavevectors": 2, "frequency_cm-1": 42, "speed_km_per_s": 6.3, "lifetime_ps": 50, "percent_of_heat": 2.0}, {"branch": 2, "at": "q = (1/15, 0, 1/7)", "equivalent_wavevectors": 4, "frequency_cm-1": 40, "speed_km_per_s": 4.2, "lifetime_ps": 48, "percent_of_heat": 1.6}, {"branch": 2, "at": "q = (0, 1/5, 1/7)", "equivalent_wavevectors": 4, "frequency_cm-1": 28, "speed_km_per_s": 3.0, "lifetime_ps": 96, "percent_of_heat": 1.6}, {"branch": 2, "at": "q = (1/15, 1/5, 0)", "equivalent_wavevectors": 4, "frequency_cm-1": 33, "speed_km_per_s": 3.4, "lifetime_ps": 69, "percent_of_heat": 1.5}, {"branch": 3, "at": "q = (1/15, 0, 1/7)", "equivalent_wavevectors": 4, "frequency_cm-1": 54, "speed_km_per_s": 5.6, "lifetime_ps": 24, "percent_of_heat": 1.5}, {"branch": 2, "at": "q = (1/15, 1/5, 1/7)", "equivalent_wavevectors": 8, "frequency_cm-1": 45, "speed_km_per_s": 3.9, "lifetime_ps": 22, "percent_of_heat": 1.1}], "heat_capacity_weighted_anharmonic_linewidth_percent_of_frequency": 1.6, "cubic_forces_at_classical_thermal_displacements_percent_of_harmonic": 19, "four_phonon_percent_of_heat_carrying_phonons_scattering": 10, "tunnelling_percent_of_conductivity": 3}, "ground_state": {"method": "r²SCAN", "program": "dft", "energy_above_hull_meV_per_atom": 0, "magnetic_order": "none"}, "notes_on_the_results": {"notes": ["The conductivity would be 12% higher without four-phonon scattering, and 4% lower in the relaxation-time approximation.", "Our own correction for the longest sound waves, which phono3py's mesh samples poorly, gives 8% of the conductivity.", "Tunnelling isn't calculated again for the mean values without four-phonon scattering, with one isotope of each element and in grains, but is held at 0.32 W/(m K).", "By the fitted force constants, the lowest optical mode at Γ is 106 cm⁻¹, moving the atoms mostly along a, with 87% of its kinetic energy on Pt and 13% on O (13% on O2); and the lowest mode of the waves that double the cell, at q = (0, 0, 1/2), is 58 cm⁻¹, moving the atoms mostly along a, with 69% of its kinetic energy on Pt, 17% on O (11% on O2) and 14% on Ca.", "A separate calculation of its harmonic spectrum, by frozen waves, found no imaginary mode at its own wavevectors."]}, "run_times": {"this_property": ["Drawing of randomly displaced supercells: 2 s on 4 vCPUs (AMD EPYC).", "r²SCAN single point, 72 runs: from 8 s (50 atoms, 12 k-points) to 28 s (50 atoms, 18 k-points) on 16 vCPUs, summing to 16 min.", "r²SCAN single point, 60 runs: from 13 s (30 atoms, 18 k-points) to 37 s (30 atoms, 24 k-points) on 4 vCPUs (AMD EPYC), summing to 23 min.", "r²SCAN DFPT permittivity and Born charges with their ground state (10 atoms, 144 k-points, further k-points of its own for the field's response): 13 s on 16 vCPUs (AMD EPYC).", "phono3py and FourPhonon, phonon Boltzmann transport with three-phonon scattering and randomly sampled four-phonon processes, after a fit of force constants to given forces (10 atoms, 1,050 three-phonon q-points): 4.2 min on 16 vCPUs (AMD EPYC).", "Together these used 6.9 vCPU-hours."]}}